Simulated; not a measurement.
{"formula": "YAgIn", "space_group": "P-62m", "property": "electric field gradients and quadrupole couplings", "method": {"name": "r²SCAN", "program": "dft", "known_error": "In our tests on 74 crystals, 83 quadrupole couplings of various elements lay typically 10% from the measured ones, and within 25% four times in five, though small ones can be far off."}, "notes": ["The gradients are for atoms at rest. Vzz is the tensor's principal value of largest size. A coupling is the size of eQVzz/h, for the isotope's tabulated quadrupole moment Q (Stone, IAEA, INDC(NDS)-0833, 2021). A site's number counts its element's sites in the structure's order.", "Spin–orbit coupling is left out, which can move the gradients at and beside In. In our tests it moved some heavy elements' by next to nothing, and Bi's in Bi₂Se₃ by over half."], "caution": "Some of these results are doubtful; see the notes after them.", "structure": {"cell": {"a": 7.805, "c": 3.95}, "sites": [["Y", "3f", 0.4043, 0, 0], ["Ag", "1a", 0, 0, 0], ["Ag", "2d", "1/3", "2/3", 0.5], ["In", "3g", 0.7378, 0, 0.5]], "relaxed_in": "r²SCAN", "starting_structure": "a calculated one from the Open Quantum Materials Database"}, "values": {"sites": {"Y": {"Vzz_1e21_V_per_m2": -2.77, "asymmetry": 0.51}, "Ag1": {"Vzz_1e21_V_per_m2": 4.34, "asymmetry": 0.0}, "Ag2": {"Vzz_1e21_V_per_m2": 5.49, "asymmetry": 0.0}, "In": {"Vzz_1e21_V_per_m2": -7.37, "asymmetry": 0.12, "Vzz_axis": "at right angles to c", "isotope": "115In", "quadrupole_coupling_size_MHz": 138, "highest_NQR_line_MHz": 22.9}}}, "ground_state": {"method": "r²SCAN", "program": "dft", "energy_above_hull_meV_per_atom": 0, "magnetic_order": "none"}, "notes_on_the_results": {"notes": ["At In, a coarser mesh of k-points changes the gradient by 6%.", "Among the atoms of In, Vzz lies along 3 different directions.", "By Löwdin's projections, In's p orbital along the axis of Vzz holds 0.97 electrons, and the two across it 0.83 each on average. These counts move charge from anions to cations, so they compare only between sites with like neighbours, and to about 0.03 electron. In our tests an imbalance of under 0.2 electron followed the gradient poorly.", "At Y, Ag1 and Ag2, a coarser mesh of k-points may change the gradient by up to a quarter, or by 0.04 × 10²¹ V/m² where it is small."]}, "run_times": {"this_property": ["r²SCAN single point with electric field gradients (9 atoms, 2,541 k-points): 20 s on 16 vCPUs (AMD EPYC).", "r²SCAN single point with electric field gradients (9 atoms, 1,024 k-points): 39 s on 4 vCPUs (AMD EPYC).", "r²SCAN single point (9 atoms, 637 k-points): 35 s on 4 vCPUs (AMD EPYC).", "Together these used 10 vCPU-minutes."]}}